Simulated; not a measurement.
{"material": "amorphous Si₀.₈Hf₀.₂O₂ on InGaAs₂", "family": "amorphous insulators on silicon, germanium and other cubic channels", "design": {"channel": "InGaAs2", "host": "Si", "guest": "Hf", "share": 0.2, "nitrogen": 0}, "what": "one periodic stack of amorphous Si₀.₈Hf₀.₂O₂ and InGaAs₂(001), with two interfaces", "formula": "Ga24Hf10In24As40O112Si40", "method": "A stack is periodic, with two abrupt interfaces on InGaAs₂(001), and has no native oxide, interlayer, hydrogen or fixed charge. Both of the channel's faces end in Ga and In. The insulator has just enough extra anions to take the electrons of the faces' cut bonds. The channel is an unstrained, ordered cell of eight atoms, and not a random alloy. The insulator was melted and quenched between the faces by the learned potential PET-MAD, with every mass set to 25 u, under restraints that keep the channel whole, its back bonds free of anions, the anions apart and the film unpolarised. Then r²SCAN relaxed it for up to about eight steps at one k-point, with the channel's inner planes held, and lined up the two sides by the potentials at their atoms. The insulator's edges are medians over 6 cells of the glass alone, which PET-MAD quenched and r²SCAN relaxed. They are from PBE0 with 1/ε∞ of exact exchange, in one snapshot of PET-MAD's zero-point and 300 K vibrations. The channel's edges are HSE06's at r²SCAN's lattice, with the valence edge raised as spin–orbit coupling raises r²SCAN's. The code is our DFT code, but for the channel's lattice and spin–orbit shift and the glass's ε∞, which are VASP's.", "check_against_measurements": {"summary": "This method failed its check, against internal photoemission from one group on 12 channels and photoemission from seven groups on silicon. Between channels, a change in the insulator's conduction edge over the channel's valence edge was 0.68 eV off (root mean square), where 0.5 was allowed and predicting no change gives 0.70. A change of insulator was 0.69 eV off for electrons, against 0.64, and 0.87 for holes, against 0.92. Without silica, both were about twice as far off as predicting no change. Against internal photoemission, the conduction edges of insulators other than silica lay 0.5 eV too low on silicon, on average, and 0.5 eV too high on germanium. Barriers for holes were 0.7 eV too high on average, and Al₂O₃'s and HfO₂'s on silicon 0.9 to 2.3 eV too high. Nine of the alloy channels weren't compared, SiGe among them. The channel's gap, which the barrier for electrons subtracts, is unchecked, as are the density, the permittivity and the bonds.", "properties": {}}, "caveats": ["The potential feels no long-range field, and it sets where the ions near the interface end up, and so the interface's dipole. Melting eight pairs again in r²SCAN moved their mean barriers by up to 0.7 eV, and the standard errors leave that out.", "A stack has a gap if r²SCAN gives it over 0.3 eV at its one k-point. The others are averaged in, and the mean is unsound if they are the majority.", "By our own rule, a cell is partly crystallised if its cations' strongest Bragg peak is over half a perfect crystal's. Glassy ones have 0.15 to 0.4 of it, and some lie between.", "The hybrid's gaps of these glasses can miss those of real films by about 2 eV either way. Silica's is 9.9 eV against a measured 8.9 (Afanas'ev and Stesmans, 2000)."], "this_stack": {"electron_barrier_ev": 3.898, "hole_barrier_ev": 4.537, "r2scan_gap_at_one_k_point_ev": 1.32}, "mean_of_all_stacks": {"electron_barrier_ev": 4.551, "hole_barrier_ev": 3.884, "percent_with_a_gap": 90.0}, "partly_crystallised": false, "strongest_bragg_peak_of_the_cations": 0.146, "mean_atom_of_the_channel_faces": {"bonds_to_insulator_anions": 2.188, "bonds_to_insulator_cations": 0.0, "bonds_along_the_face": 0.0, "share_with_under_four_bonds": 0.0}, "largest_force_left_ev_angstrom": 0.079, "quench_ps": 13.8, "structure_from_learned_potential": {"lattice_angstrom": [[11.782, 0.0, 0.0], [0.0, 11.782, 0.0], [0.0, 0.0, 33.538]], "sites_fractional": [["Ga", 0.0374, 0.0036, 0.4398], ["In", 0.2643, 0.2472, 0.4421], ["Ga", 0.9967, 0.5209, 0.4424], ["In", 0.246, 0.7481, 0.4348], ["Ga", 0.49, 0.0413, 0.4334], ["In", 0.727, 0.2378, 0.4152], ["Ga", 0.5054, 0.5542, 0.4533], ["In", 0.7235, 0.7309, 0.44], ["As", 0.1131, 0.3788, 0.4032], ["As", 0.381, 0.1459, 0.3852], ["As", 0.1087, 0.8659, 0.3914], ["As", 0.3901, 0.6226, 0.3961], ["As", 0.596, 0.3889, 0.3887], ["As", 0.8993, 0.1151, 0.3969], ["As", 0.5965, 0.8749, 0.3987], ["As", 0.881, 0.6329, 0.3957], ["Ga", 0.0034, 0.2508, 0.3529], ["In", 0.2473, 0.9975, 0.3506], ["Ga", 0.9939, 0.7479, 0.349], ["In", 0.2485, 0.4946, 0.3537], ["Ga", 0.5074, 0.2582, 0.3452], ["In", 0.7463, 0.9905, 0.3541], ["Ga", 0.4982, 0.7516, 0.351], ["In", 0.7504, 0.4993, 0.3508], ["As", 0.1151, 0.125, 0.3074], ["As", 0.385, 0.375, 0.3074], ["As", 0.1151, 0.625, 0.3074], ["As", 0.385, 0.875, 0.3074], ["As", 0.6151, 0.125, 0.3074], ["As", 0.885, 0.375, 0.3074], ["As", 0.6151, 0.625, 0.3074], ["As", 0.885, 0.875, 0.3074], ["Ga", 0.0, 0.0, 0.2635], ["In", 0.25, 0.25, 0.2635], ["Ga", 0.0, 0.5, 0.2635], ["In", 0.25, 0.75, 0.2635], ["Ga", 0.5, 0.0, 0.2635], ["In", 0.75, 0.25, 0.2635], ["Ga", 0.5, 0.5, 0.2635], ["In", 0.75, 0.75, 0.2635], ["As", 0.1151, 0.375, 0.2196], ["As", 0.385, 0.125, 0.2196], ["As", 0.1151, 0.875, 0.2196], ["As", 0.385, 0.625, 0.2196], ["As", 0.6151, 0.375, 0.2196], ["As", 0.885, 0.125, 0.2196], ["As", 0.6151, 0.875, 0.2196], ["As", 0.885, 0.625, 0.2196], ["Ga", 0.0, 0.25, 0.1756], ["In", 0.25, 0.0, 0.1756], ["Ga", 0.0, 0.75, 0.1756], ["In", 0.25, 0.5, 0.1756], ["Ga", 0.5, 0.25, 0.1756], ["In", 0.75, 0.0, 0.1756], ["Ga", 0.5, 0.75, 0.1756], ["In", 0.75, 0.5, 0.1756], ["As", 0.1151, 0.125, 0.1317], ["As", 0.385, 0.375, 0.1317], ["As", 0.1151, 0.625, 0.1317], ["As", 0.385, 0.875, 0.1317], ["As", 0.6151, 0.125, 0.1317], ["As", 0.885, 0.375, 0.1317], ["As", 0.6151, 0.625, 0.1317], ["As", 0.885, 0.875, 0.1317], ["Ga", 0.9994, 0.0026, 0.0879], ["In", 0.2385, 0.2602, 0.0887], ["Ga", 0.0031, 0.5021, 0.0858], ["In", 0.2582, 0.744, 0.0862], ["Ga", 0.5018, 0.9954, 0.0909], ["In", 0.7571, 0.2487, 0.0863], ["Ga", 0.4921, 0.5102, 0.0873], ["In", 0.7496, 0.7506, 0.0875], ["As", 0.1128, 0.3739, 0.0367], ["As", 0.3824, 0.1248, 0.0548], ["As", 0.1282, 0.8905, 0.0475], ["As", 0.3631, 0.6013, 0.0396], ["As", 0.6232, 0.3874, 0.0464], ["As", 0.8892, 0.122, 0.0387], ["As", 0.6077, 0.8719, 0.0444], ["As", 0.889, 0.6302, 0.0423], ["Ga", 0.024, 0.2268, 0.9918], ["In", 0.2475, 0.0302, 0.0019], ["Ga", 0.0107, 0.7683, 0.0068], ["In", 0.2634, 0.3388, 0.9787], ["Ga", 0.5116, 0.2384, 0.0165], ["In", 0.7189, 0.0204, 0.0029], ["Ga", 0.4954, 0.7263, 0.0065], ["In", 0.7375, 0.5244, 0.9989], ["O", 0.2922, 0.9785, 0.7329], ["O", 0.2854, 0.5242, 0.7833], ["O", 0.4995, 0.6848, 0.4848], ["Si", 0.4498, 0.5489, 0.5842], ["O", 0.6204, 0.121, 0.4478], ["O", 0.6269, 0.7807, 0.8201], ["O", 0.3489, 0.7713, 0.7525], ["Si", 0.0796, 0.9762, 0.531], ["O", 0.6967, 0.6738, 0.6676], ["Si", 0.9774, 0.1673, 0.9053], ["O", 0.9468, 0.5261, 0.5591], ["O", 0.509, 0.2608, 0.5198], ["O", 0.6811, 0.2289, 0.833], ["O", 0.1854, 0.7928, 0.7029], ["Si", 0.6187, 0.9152, 0.8258], ["Si", 0.6737, 0.9259, 0.9113], ["O", 0.4873, 0.9608, 0.8283], ["O", 0.1973, 0.6905, 0.8244], ["Si", 0.089, 0.8142, 0.6693], ["O", 0.4976, 0.9936, 0.591], ["O", 0.8637, 0.5599, 0.8198], ["Si", 0.7338, 0.2347, 0.8786], ["O", 0.7792, 0.6774, 0.7546], ["Si", 0.952, 0.1226, 0.7446], ["Si", 0.5326, 0.9268, 0.5505], ["O", 0.4228, 0.2634, 0.9703], ["O", 0.9904, 0.0464, 0.9298], ["O", 0.8174, 0.1015, 0.7448], ["Si", 0.2121, 0.552, 0.8229], ["O", 0.2823, 0.5106, 0.8605], ["O", 0.8831, 0.4551, 0.474], ["O", 0.4614, 0.567, 0.9054], ["O", 0.418, 0.115, 0.8827], ["O", 0.6317, 0.8329, 0.5573], ["Si", 0.8916, 0.3591, 0.7489], ["O", 0.384, 0.5518, 0.6965], ["O", 0.8209, 0.0877, 0.6009], ["O", 0.2643, 0.6545, 0.9198], ["Si", 0.1788, 0.3606, 0.5354], ["Si", 0.6989, 0.3375, 0.6841], ["O", 0.6035, 0.6318, 0.9829], ["O", 0.2128, 0.135, 0.6885], ["Si", 0.0741, 0.7595, 0.5859], ["Si", 0.9076, 0.9394, 0.9376], ["O", 0.259, 0.8479, 0.9588], ["O", 0.3497, 0.5304, 0.6179], ["O", 0.6651, 0.4487, 0.6588], ["O", 0.2108, 0.0173, 0.5226], ["Si", 0.3353, 0.4832, 0.6613], ["Si", 0.7516, 0.8226, 0.5328], ["O", 0.1995, 0.3293, 0.5815], ["O", 0.9542, 0.6483, 0.8886], ["O", 0.2658, 0.0113, 0.837], ["Si", 0.7146, 0.0102, 0.7453], ["O", 0.0531, 0.3293, 0.5212], ["Si", 0.2704, 0.0156, 0.4786], ["O", 0.0919, 0.1562, 0.631], ["O", 0.1025, 0.6876, 0.9738], ["O", 0.7513, 0.2373, 0.6565], ["Si", 0.5077, 0.1171, 0.6123], ["O", 0.1502, 0.8621, 0.776], ["O", 0.5815, 0.2872, 0.7023], ["Si", 0.3263, 0.5389, 0.9058], ["Si", 0.0944, 0.0741, 0.6696], ["O", 0.384, 0.0932, 0.4738], ["O", 0.659, 0.4528, 0.8038], ["O", 0.7411, 0.8366, 0.4856], ["Si", 0.5299, 0.1589, 0.7036], ["O", 0.7739, 0.9855, 0.9407], ["Si", 0.2455, 0.8525, 0.7411], ["Hf", 0.6392, 0.1682, 0.505], ["Hf", 0.8947, 0.3794, 0.5415], ["O", 0.9773, 0.2576, 0.7376], ["O", 0.0138, 0.8167, 0.8362], ["O", 0.7986, 0.1452, 0.5255], ["O", 0.2246, 0.1676, 0.7705], ["O", 0.2887, 0.3033, 0.5096], ["O", 0.5451, 0.6134, 0.7686], ["O", 0.8244, 0.3037, 0.5869], ["O", 0.5646, 0.5744, 0.608], ["O", 0.4254, 0.8587, 0.5305], ["O", 0.0123, 0.0727, 0.784], ["Si", 0.1708, 0.6169, 0.5133], ["O", 0.6754, 0.7922, 0.9169], ["Si", 0.8619, 0.0564, 0.5558], ["O", 0.8976, 0.8637, 0.8978], ["O", 0.6865, 0.9616, 0.8653], ["O", 0.963, 0.7799, 0.684], ["O", 0.6885, 0.6091, 0.8667], ["O", 0.5804, 0.0197, 0.52], ["O", 0.434, 0.4335, 0.4755], ["Si", 0.7329, 0.3514, 0.8188], ["O", 0.1062, 0.9455, 0.6548], ["O", 0.7404, 0.4479, 0.5291], ["O", 0.6026, 0.0759, 0.7304], ["Hf", 0.5011, 0.143, 0.934], ["O", 0.9823, 0.2647, 0.9397], ["O", 0.2862, 0.4328, 0.931], ["O", 0.4036, 0.1735, 0.7216], ["O", 0.108, 0.8056, 0.9061], ["O", 0.376, 0.8936, 0.8923], ["O", 0.6202, 0.1858, 0.594], ["O", 0.8339, 0.9236, 0.5487], ["O", 0.7448, 0.905, 0.716], ["O", 0.0001, 0.0671, 0.7036], ["O", 0.4675, 0.7847, 0.9549], ["O", 0.5276, 0.1027, 0.6595], ["O", 0.2817, 0.6948, 0.4985], ["Si", 0.3851, 0.8885, 0.9405], ["O", 0.3027, 0.8977, 0.4585], ["O", 0.8422, 0.3239, 0.7919], ["Si", 0.8662, 0.6278, 0.5754], ["Si", 0.7433, 0.4483, 0.4815], ["Si", 0.182, 0.7438, 0.9407], ["Hf", 0.2391, 0.2386, 0.6277], ["Si", 0.9939, 0.7775, 0.8821], ["O", 0.9975, 0.0751, 0.5487], ["O", 0.7976, 0.694, 0.5407], ["Si", 0.2833, 0.1154, 0.7315], ["O", 0.7834, 0.371, 0.8674], ["O", 0.2094, 0.4921, 0.5259], ["O", 0.1334, 0.7465, 0.6292], ["O", 0.6034, 0.1427, 0.9872], ["O", 0.0966, 0.6154, 0.4721], ["Si", 0.3878, 0.9976, 0.8599], ["O", 0.7474, 0.5364, 0.9358], ["O", 0.1737, 0.0877, 0.4508], ["Si", 0.4105, 0.727, 0.5177], ["O", 0.0869, 0.8822, 0.5658], ["O", 0.669, 0.5465, 0.4581], ["O", 0.7857, 0.5696, 0.6079], ["Hf", 0.142, 0.1079, 0.819], ["O", 0.564, 0.9834, 0.9298], ["O", 0.791, 0.3732, 0.7168], ["O", 0.6882, 0.9723, 0.7897], ["O", 0.0273, 0.9343, 0.4884], ["O", 0.1714, 0.1771, 0.9789], ["Hf", 0.803, 0.7539, 0.705], ["O", 0.9276, 0.8716, 0.9777], ["O", 0.2707, 0.3687, 0.6656], ["Hf", 0.3936, 0.6135, 0.7527], ["O", 0.4125, 0.6573, 0.559], ["Hf", 0.6838, 0.6293, 0.8013], ["O", 0.0832, 0.4999, 0.8189], ["Si", 0.4217, 0.3621, 0.5161], ["Si", 0.978, 0.5534, 0.7926], ["Si", 0.7539, 0.2058, 0.6098], ["O", 0.9439, 0.726, 0.5948], ["Hf", 0.6019, 0.6445, 0.9225], ["O", 0.6375, 0.2248, 0.9109], ["Hf", 0.828, 0.5394, 0.8828], ["O", 0.3856, 0.1814, 0.6083], ["O", 0.0671, 0.1706, 0.868], ["Si", 0.6773, 0.5705, 0.6369], ["O", 0.8491, 0.1657, 0.8859], ["O", 0.0224, 0.676, 0.7762], ["Si", 0.0969, 0.7629, 0.8034], ["O", 0.1258, 0.675, 0.5529], ["O", 0.9577, 0.4782, 0.7526], ["O", 0.4399, 0.438, 0.5562], ["O", 0.3811, 0.0162, 0.9605], ["O", 0.7105, 0.3162, 0.4718]]}, "structure_after_r2scan": {"lattice_angstrom": [[11.782, 0.0, 0.0], [0.0, 11.782, 0.0], [0.0, 0.0, 33.538]], "sites_fractional": [["Ga", 0.0336, 0.001, 0.4419], ["In", 0.2608, 0.2443, 0.4432], ["Ga", 0.9941, 0.5184, 0.443], ["In", 0.245, 0.7512, 0.4363], ["Ga", 0.4827, 0.0407, 0.4347], ["In", 0.723, 0.2359, 0.4164], ["Ga", 0.5012, 0.5598, 0.4552], ["In", 0.7222, 0.7321, 0.439], ["As", 0.1109, 0.3764, 0.4041], ["As", 0.3763, 0.1455, 0.3855], ["As", 0.1054, 0.8653, 0.3926], ["As", 0.3885, 0.6256, 0.3974], ["As", 0.5926, 0.3863, 0.3894], ["As", 0.8968, 0.1155, 0.3986], ["As", 0.5938, 0.8754, 0.3989], ["As", 0.8793, 0.6312, 0.3959], ["Ga", 0.0016, 0.2493, 0.3532], ["In", 0.245, 0.9951, 0.3509], ["Ga", 0.9927, 0.746, 0.3492], ["In", 0.2479, 0.4942, 0.3547], ["Ga", 0.5054, 0.2561, 0.3454], ["In", 0.746, 0.9905, 0.3545], ["Ga", 0.4977, 0.7513, 0.3509], ["In", 0.7477, 0.4968, 0.3511], ["As", 0.1151, 0.125, 0.3074], ["As", 0.385, 0.375, 0.3074], ["As", 0.1151, 0.625, 0.3074], ["As", 0.385, 0.875, 0.3074], ["As", 0.6151, 0.125, 0.3074], ["As", 0.885, 0.375, 0.3074], ["As", 0.6151, 0.625, 0.3074], ["As", 0.885, 0.875, 0.3074], ["Ga", 0.0, 0.0, 0.2635], ["In", 0.25, 0.25, 0.2635], ["Ga", 0.0, 0.5, 0.2635], ["In", 0.25, 0.75, 0.2635], ["Ga", 0.5, 0.0, 0.2635], ["In", 0.75, 0.25, 0.2635], ["Ga", 0.5, 0.5, 0.2635], ["In", 0.75, 0.75, 0.2635], ["As", 0.1151, 0.375, 0.2196], ["As", 0.385, 0.125, 0.2196], ["As", 0.1151, 0.875, 0.2196], ["As", 0.385, 0.625, 0.2196], ["As", 0.6151, 0.375, 0.2196], ["As", 0.885, 0.125, 0.2196], ["As", 0.6151, 0.875, 0.2196], ["As", 0.885, 0.625, 0.2196], ["Ga", 0.0, 0.25, 0.1756], ["In", 0.25, 0.0, 0.1756], ["Ga", 0.0, 0.75, 0.1756], ["In", 0.25, 0.5, 0.1756], ["Ga", 0.5, 0.25, 0.1756], ["In", 0.75, 0.0, 0.1756], ["Ga", 0.5, 0.75, 0.1756], ["In", 0.75, 0.5, 0.1756], ["As", 0.1151, 0.125, 0.1317], ["As", 0.385, 0.375, 0.1317], ["As", 0.1151, 0.625, 0.1317], ["As", 0.385, 0.875, 0.1317], ["As", 0.6151, 0.125, 0.1317], ["As", 0.885, 0.375, 0.1317], ["As", 0.6151, 0.625, 0.1317], ["As", 0.885, 0.875, 0.1317], ["Ga", 0.0005, 0.0012, 0.0881], ["In", 0.2394, 0.2589, 0.0886], ["Ga", 0.0038, 0.5002, 0.0862], ["In", 0.2611, 0.7395, 0.0865], ["Ga", 0.5037, 0.993, 0.0909], ["In", 0.7581, 0.2466, 0.0866], ["Ga", 0.4933, 0.5067, 0.0872], ["In", 0.7502, 0.7493, 0.0878], ["As", 0.1144, 0.3733, 0.0369], ["As", 0.3796, 0.118, 0.0553], ["As", 0.1285, 0.885, 0.0488], ["As", 0.3615, 0.5935, 0.0396], ["As", 0.6211, 0.3803, 0.0464], ["As", 0.8897, 0.1188, 0.0391], ["As", 0.6059, 0.866, 0.0444], ["As", 0.8877, 0.6252, 0.0434], ["Ga", 0.0255, 0.2215, 0.9931], ["In", 0.2478, 0.0194, 0.0026], ["Ga", 0.0103, 0.762, 0.009], ["In", 0.2646, 0.327, 0.9789], ["Ga", 0.5115, 0.2287, 0.0171], ["In", 0.7218, 0.0124, 0.004], ["Ga", 0.4969, 0.7167, 0.0073], ["In", 0.7393, 0.5154, 0.0001], ["O", 0.2907, 0.9705, 0.7334], ["O", 0.287, 0.52, 0.7837], ["O", 0.4935, 0.6875, 0.4874], ["Si", 0.4372, 0.5496, 0.587], ["O", 0.6131, 0.1215, 0.4487], ["O", 0.6308, 0.7693, 0.8218], ["O", 0.3502, 0.765, 0.7549], ["Si", 0.0754, 0.9733, 0.5325], ["O", 0.6923, 0.6675, 0.6706], ["Si", 0.9808, 0.1575, 0.9065], ["O", 0.9373, 0.5263, 0.5622], ["O", 0.5046, 0.2643, 0.5217], ["O", 0.684, 0.2161, 0.8338], ["O", 0.1863, 0.7794, 0.7048], ["Si", 0.6206, 0.9037, 0.8272], ["Si", 0.6761, 0.9146, 0.9127], ["O", 0.4886, 0.9461, 0.83], ["O", 0.1971, 0.6843, 0.8257], ["Si", 0.0892, 0.8051, 0.6715], ["O", 0.4973, 0.9909, 0.5932], ["O", 0.8645, 0.5491, 0.8209], ["Si", 0.7357, 0.2218, 0.8794], ["O", 0.7797, 0.6685, 0.7558], ["Si", 0.9518, 0.1139, 0.746], ["Si", 0.5291, 0.9274, 0.5516], ["O", 0.4232, 0.2506, 0.9708], ["O", 0.9928, 0.0378, 0.9319], ["O", 0.8174, 0.093, 0.7471], ["Si", 0.214, 0.5465, 0.8235], ["O", 0.285, 0.5057, 0.861], ["O", 0.8783, 0.4563, 0.4753], ["O", 0.4628, 0.5522, 0.908], ["O", 0.4172, 0.0997, 0.884], ["O", 0.6291, 0.8335, 0.557], ["Si", 0.8922, 0.3509, 0.7502], ["O", 0.3763, 0.5459, 0.6966], ["O", 0.8189, 0.0886, 0.6003], ["O", 0.2641, 0.6328, 0.9252], ["Si", 0.1746, 0.3641, 0.5371], ["Si", 0.7001, 0.3325, 0.685], ["O", 0.6058, 0.6222, 0.9845], ["O", 0.2113, 0.1302, 0.6907], ["Si", 0.0626, 0.7602, 0.5876], ["Si", 0.9095, 0.9312, 0.9396], ["O", 0.261, 0.8317, 0.9607], ["O", 0.3303, 0.5322, 0.6184], ["O", 0.6675, 0.4443, 0.6601], ["O", 0.2078, 0.0114, 0.5248], ["Si", 0.3216, 0.4815, 0.6614], ["Si", 0.7477, 0.825, 0.5316], ["O", 0.1933, 0.325, 0.5827], ["O", 0.9532, 0.6379, 0.8895], ["O", 0.2661, 0.9964, 0.8376], ["Si", 0.7141, 0.0025, 0.7469], ["O", 0.0492, 0.3357, 0.5219], ["Si", 0.2669, 0.0159, 0.4807], ["O", 0.0908, 0.146, 0.6325], ["O", 0.0998, 0.678, 0.9764], ["O", 0.7541, 0.2347, 0.6569], ["Si", 0.5065, 0.1145, 0.6143], ["O", 0.1496, 0.8554, 0.7771], ["O", 0.5846, 0.28, 0.7039], ["Si", 0.328, 0.5232, 0.9068], ["Si", 0.0956, 0.0662, 0.6716], ["O", 0.3774, 0.098, 0.4757], ["O", 0.6587, 0.4416, 0.8055], ["O", 0.7354, 0.8399, 0.4846], ["Si", 0.5311, 0.1526, 0.7052], ["O", 0.7758, 0.9764, 0.9418], ["Si", 0.246, 0.8441, 0.7422], ["Hf", 0.6322, 0.1705, 0.5053], ["Hf", 0.8883, 0.3829, 0.5411], ["O", 0.9773, 0.2488, 0.7392], ["O", 0.0154, 0.8098, 0.8382], ["O", 0.7923, 0.1464, 0.5252], ["O", 0.2272, 0.1582, 0.7726], ["O", 0.2844, 0.3089, 0.5114], ["O", 0.5442, 0.6033, 0.7699], ["O", 0.8184, 0.3054, 0.5866], ["O", 0.5454, 0.5696, 0.6153], ["O", 0.4194, 0.8603, 0.5333], ["O", 0.0129, 0.0636, 0.7853], ["Si", 0.164, 0.6185, 0.515], ["O", 0.6793, 0.7811, 0.919], ["Si", 0.8579, 0.0581, 0.5548], ["O", 0.9028, 0.853, 0.9006], ["O", 0.6886, 0.9499, 0.8666], ["O", 0.9636, 0.7722, 0.6872], ["O", 0.6877, 0.5978, 0.868], ["O", 0.5736, 0.0229, 0.5216], ["O", 0.4307, 0.4405, 0.4785], ["Si", 0.7333, 0.34, 0.8201], ["O", 0.1111, 0.9367, 0.6587], ["O", 0.7341, 0.4523, 0.5295], ["O", 0.6024, 0.0688, 0.7325], ["Hf", 0.5016, 0.1296, 0.9348], ["O", 0.9865, 0.2562, 0.9404], ["O", 0.2882, 0.4105, 0.9286], ["O", 0.4049, 0.1657, 0.7235], ["O", 0.1129, 0.7881, 0.9073], ["O", 0.3747, 0.8792, 0.8933], ["O", 0.6166, 0.1861, 0.5962], ["O", 0.8296, 0.9254, 0.5481], ["O", 0.7446, 0.897, 0.7179], ["O", 0.9997, 0.059, 0.7051], ["O", 0.4697, 0.7713, 0.9552], ["O", 0.5288, 0.0966, 0.6613], ["O", 0.2753, 0.6977, 0.5015], ["Si", 0.3851, 0.874, 0.9414], ["O", 0.3056, 0.9003, 0.4598], ["O", 0.8438, 0.3161, 0.7934], ["Si", 0.8555, 0.6303, 0.5759], ["Si", 0.7378, 0.4507, 0.4818], ["Si", 0.1829, 0.7276, 0.9431], ["Hf", 0.2343, 0.2338, 0.6282], ["Si", 0.9966, 0.7661, 0.8837], ["O", 0.9934, 0.0766, 0.5474], ["O", 0.7972, 0.6976, 0.5392], ["Si", 0.2842, 0.1079, 0.7327], ["O", 0.7824, 0.3594, 0.8688], ["O", 0.2051, 0.4976, 0.5314], ["O", 0.1255, 0.7401, 0.6301], ["O", 0.6031, 0.1316, 0.9887], ["O", 0.0938, 0.6105, 0.4734], ["Si", 0.3877, 0.9828, 0.8608], ["O", 0.7484, 0.5268, 0.9371], ["O", 0.1678, 0.0867, 0.4537], ["Si", 0.4045, 0.7289, 0.5202], ["O", 0.076, 0.8865, 0.57], ["O", 0.6649, 0.5501, 0.4587], ["O", 0.7653, 0.5761, 0.6059], ["Hf", 0.1439, 0.0952, 0.8199], ["O", 0.5657, 0.9707, 0.9313], ["O", 0.7912, 0.3669, 0.7185], ["O", 0.6887, 0.9623, 0.7912], ["O", 0.027, 0.9266, 0.49], ["O", 0.1717, 0.1685, 0.9817], ["Hf", 0.8023, 0.7466, 0.7065], ["O", 0.928, 0.8677, 0.9807], ["O", 0.2608, 0.3648, 0.6662], ["Hf", 0.3943, 0.6071, 0.7523], ["O", 0.409, 0.66, 0.5618], ["Hf", 0.6841, 0.6182, 0.8022], ["O", 0.0856, 0.4927, 0.8199], ["Si", 0.4174, 0.3659, 0.5181], ["Si", 0.9792, 0.5449, 0.7938], ["Si", 0.7516, 0.2059, 0.6098], ["O", 0.9327, 0.7258, 0.5975], ["Hf", 0.602, 0.6345, 0.9239], ["O", 0.6392, 0.2098, 0.9116], ["Hf", 0.827, 0.5285, 0.8839], ["O", 0.3842, 0.1791, 0.6115], ["O", 0.0711, 0.1584, 0.8693], ["Si", 0.6672, 0.5678, 0.6388], ["O", 0.8525, 0.1557, 0.8873], ["O", 0.0213, 0.6689, 0.7781], ["Si", 0.0966, 0.7563, 0.8046], ["O", 0.1102, 0.681, 0.5525], ["O", 0.9606, 0.4688, 0.754], ["O", 0.4335, 0.4381, 0.5593], ["O", 0.3819, 0.0016, 0.9616], ["O", 0.7057, 0.318, 0.4727]]}, "definitions": "The barrier for holes is the channel's valence edge less the insulator's, and that for electrons is the insulator's conduction edge less the channel's. By our own rule, the glass's valence edge passes over one filled level for every 20 anions, which in oxides usually puts it 0.2 to 0.7 eV under the highest, and with nitrogen can put it further. Its conduction edge passes over up to as many empty levels that are spread over fewer than ten atoms.", "run_times": ["r²SCAN and HSE06 on the channel's crystal in our DFT code (8 atoms): 279 s on 16 vCPUs (AMD EPYC).", "melt, quench and vibrations of the glass with PET-MAD, 6 runs (105 atoms): 878 to 936 s each on 4 vCPUs (Intel Xeon).", "r²SCAN relaxation of the glass in our DFT code, 6 runs (105 atoms): 92 to 231 s each on 16 vCPUs (AMD EPYC, Intel Xeon).", "levels of the glass in our DFT code, once with HSE06 and twice with dielectric-dependent PBE0, 6 runs (105 atoms): 227 to 608 s each on 16 vCPUs (AMD EPYC, Intel Xeon).", "melt and quench of the insulator on the channel with PET-MAD, 10 runs (250 atoms): 634 to 1,808 s each on 16 vCPUs (AMD EPYC, Intel Xeon).", "r²SCAN relaxation of the stack in our DFT code, 10 runs (250 atoms): 285 to 564 s each on 16 vCPUs (AMD EPYC, Intel Xeon)."]}